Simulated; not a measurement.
{"formula": "Ba3Pd2In3", "space_group": "Cmcm", "property": "plasma frequency and Fermi velocity", "method": {"name": "r²SCAN", "program": "The DFT code and BoltzTraP2 26.3.1", "known_error": "In our tests on 28 metals, its plasma frequencies missed the measured ones by 13% in the median and were mostly too high, most of all in the magnets Fe and FeSn, at 1.7 and 2.6 times the measured."}, "notes": ["BoltzTraP2 interpolated the bands from 574 irreducible k-points. The sums over the Fermi surface are at 300 K, without spin–orbit coupling. The plasma frequency is Drude's, unscreened. All electrons are taken to have one mean free path λ, which isn't calculated. Correlations that make electrons heavier are left out."], "structure": {"cell": {"a": 4.542, "b": 12.445, "c": 17.729}, "sites": [["Ba", "4c", 0, 0.1597, 0.25], ["Ba", "8f", 0, 0.4509, 0.1039], ["Pd", "8f", 0, 0.2565, 0.6132], ["In", "4c", 0, 0.8639, 0.25], ["In", "8f", 0, 0.1744, 0.0365]], "relaxed_in": "r²SCAN", "starting_structure": "a calculated one from the Alexandria database"}, "values": {"plasma_frequency_eV": 2.74, "rms_fermi_velocity_1e5_m_per_s": 3.66, "resistivity_times_mean_free_path_1e-16_ohm_m2": 25.7, "lowest_plasma_frequency_eV": 1.77, "highest_plasma_frequency_eV": 3.79, "resistivity_times_mean_free_path_along_best_axis_1e-16_ohm_m2": 14.1, "resistivity_times_mean_free_path_along_worst_axis_1e-16_ohm_m2": 57.6}, "ground_state": {"method": "r²SCAN", "program": "dft", "energy_above_hull_meV_per_atom": 34, "magnetic_order": "none"}, "notes_on_the_results": {"notes": ["The plasma frequency is 3.79 eV along a, 2.24 along c and 1.77 along b, with a root mean square of 2.74. On their own k-mesh, these sums have 0.67 states per eV and atom at the Fermi level.", "The resistivity times λ is 14.1 × 10⁻¹⁶ Ω m² along a, 35.4 along c and 57.6 along b, with a harmonic mean of 25.7."]}, "run_times": {"this_property": ["r²SCAN single point with band energies, 7 runs (16 atoms, 120 k-points): from 18 s (bands at 42 k-points) to 57 s (bands at 574 k-points) on 16 vCPUs (AMD EPYC), summing to 5.1 min.", "BoltzTraP2, band interpolation and Boltzmann transport, 4 runs (16 atoms): from 3 s (10 bands, 42 irreducible k-points) to 7 s (10 bands, 574 irreducible k-points) on 4 vCPUs (AMD EPYC), summing to 19 s.", "Together these used 83 vCPU-minutes."]}}